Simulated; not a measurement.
{"formula": "YAlSe3", "space_group": "Cmc2_1", "property": "relaxed structure and formation energy", "method": {"name": "r²SCAN+rVV10", "program": "dft", "known_error": "On layered crystals in our tests, it missed measured formation enthalpies by 0.08 eV per atom and volumes by 1.9% on average. Its competing phases and elements may have used any of our builds. Put on one zero, their energies agreed within 0.13 meV per atom in nine of ten, but about one magnetic run in fifty ended in another state."}, "notes": ["The hull is built from a list of measured and predicted phases of these elements, in the same method. Most of those were relaxed by a learned potential and then loosely by DFT, which in a few left the potential's cell as it was.", "In our tests the cohesive energies of 22 transition metals missed by 0.4 eV per atom on average, and a compound carries its elements' errors in proportion.", "A label such as Se1 counts that element's sites, in the structure's order.", "The formation energy is relative to hcp Y (ferromagnetic in r²SCAN+rVV10, unlike the real metal; the moments lower that metal by about 40 meV per Y atom), fcc Al and trigonal Se.", "The gap in r²SCAN+rVV10 is typically 20 to 30% too narrow, by our tests."], "values": {"formation_energy_eV_per_atom": -1.57, "energy_above_hull_meV_per_atom": 24, "cohesive_energy_eV_per_atom": 4.81, "band_gap_eV": 2.23, "gap_is_direct": false, "least_direct_gap_eV": 2.28, "density_g_per_cm3": 4.27, "volume_Å3_per_atom": 27.43, "magnetic_order": "none", "dimensions_of_bonding": 2, "is_polar": true, "nearest_neighbours_Å": {"Al–Se": 2.34, "Y–Se": 2.78}, "neighbours": {"Y": "6 Se (2 at 2.78 and 4 at 2.88 Å) [YSe₆ octahedron, angles 83 to 97°]", "Al": "4 Se (1 at 2.34, 1 at 2.43 and 2 at 2.44 Å) [AlSe₄ tetrahedron, angles 103 to 119°]", "Se1": "2 Al at 2.44 Å (110° apart) and 1 Y at 2.88 Å", "Se2": "1 Al at 2.43 Å and 3 Y at 2.88 Å", "Se3": "1 Al at 2.34 Å and 2 Y at 2.78 Å"}, "shortest_distances_of_other_pairs_Å": {"Y–Al": 3.64, "Y–Y": 4.0, "Al–Al": 4.0}, "lowest_mixture_of_other_formulas": [{"formula": "Y2Se3", "space_group": "Fddd", "share_of_atoms": 0.5, "formation_energy_eV_per_atom": -2.192, "structure_is_from": "the Materials Project"}, {"formula": "Al2Se3", "space_group": "Pnma", "share_of_atoms": 0.5, "formation_energy_eV_per_atom": -0.996, "structure_is_by_analogy": true}], "energy_above_that_mixture_meV_per_atom": 24}, "structure": {"cell": {"a": 3.997, "b": 20.787, "c": 6.602}, "sites": [["Y", "4a", 0, 0.1655, 0], ["Al", "4a", 0, 0.3886, 0.0721], ["Se", "4a", 0, 0.061, 0.7125], ["Se", "4a", 0, 0.283, 0.231], ["Se", "4a", 0, 0.3963, 0.718]], "relaxed_in": "r²SCAN+rVV10", "before_relaxation": {"source": "a calculated one from the Alexandria database", "space_group": "Cm", "cell": {"a": 22.441, "b": 4.024, "c": 6.669, "beta": 90.58}, "sites": [["Y", "2a", 0, 0, 0], ["Y", "2a", 0.3407, 0, 0.4944], ["Al", "2a", 0.5493, 0, 0.4302], ["Al", "2a", 0.7914, 0, 0.9212], ["Se", "2a", 0.0972, 0, 0.2913], ["Se", "2a", 0.2434, 0, 0.7792], ["Se", "2a", 0.4511, 0, 0.2666], ["Se", "2a", 0.5582, 0, 0.785], ["Se", "2a", 0.7825, 0, 0.2754], ["Se", "2a", 0.8895, 0, 0.7643]]}}, "notes_on_the_results": {"notes": ["DFT reaches this structure both by itself and after a learned potential has taken the relaxation's first steps. No distortion of lower symmetry was looked for, except any that an order of spins or orbitals brings, so the crystal may be unstable against one.", "The crystal's relaxation began in space group Cm with 10 atoms in the primitive cell, and ended within 0.03 Å of the higher symmetry of space group Cmc2_1.", "Through its 6 Se, Y shares edges with 2 Y and 2 Al, and corners with 4 Y (Y–Se–Y 130°) and 3 Al. Through its 4 Se, Al shares edges with 2 Y, and corners with 3 Y and 2 Al (Al–Se–Al 110°).", "The strongest bonds, judged by their lengths, form layers, and the shortest contact between those is Se–Se at 3.96 Å.", "The Al₂Se₃ in the mixture lies 5 meV per atom below a measured form, which is in space group Cc (COD 2310488).", "Another structure of this formula, one from Alexandria in space group Pm, lies 1 meV per atom above the crystal, which counts as a tie, and has nearly the same volume.", "No moments survive from a start with parallel spins.", "The band gap is indirect, from Γ to the zone-boundary point k = (0, 1, 0). The least direct gap lies at Γ. Here k is in the reciprocal axes of the conventional cell."]}, "run_times": {"relaxation_and_ground_state": ["The learned potential PET-MAD, first guess at the structure, which DFT may not use (10 atoms): 12 s on 4 vCPUs (Intel Xeon).", "r²SCAN+rVV10 single point, 2 runs (10 atoms, 36 k-points, spin-polarised): 21 to 23 s each on 4 vCPUs (AMD EPYC).", "r²SCAN+rVV10 relaxation, 2 runs (10 atoms): 10 s (36 k-points, 8 steps) and 12 s (144 k-points, 2 steps) on 16 vCPUs (AMD EPYC).", "r²SCAN+rVV10 relaxation, 2 runs (10 atoms, 25 k-points, 6 steps): 16 to 18 s each on 4 vCPUs (AMD EPYC).", "r²SCAN+rVV10 single point with band energies (10 atoms, 36 k-points, bands at 88 k-points): 14 s on 16 vCPUs (AMD EPYC).", "r²SCAN+rVV10 single point with band energies (10 atoms, 36 k-points, bands at 12 k-points): 12 s on 4 vCPUs (AMD EPYC).", "Together these used 16 vCPU-minutes."]}}